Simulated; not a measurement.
{"formula": "BaTe2F10", "space_group": "C2/c", "property": "point defect", "of": {"defect": "Sm on Te's site"}, "method": {"name": "r²SCAN+rVV10 supercell at one k-point, searched from several starting structures in PBEsol, corrected for its size, and set against HSE06's band edges, with the 4f electrons of Sm held in the core, as many as Sm³⁺ has", "program": "VASP 6.6.1, with our DFT code for the band edges and the permittivity, and pydefect 0.10.1 for the correction", "known_error": "This sort of defect wasn't checked systematically, but donors' levels deeper than 0.1 eV were 0.4 eV from measured ones on average, and anion vacancies' 0.6 eV; any level at which the 4f shell of Sm gains or loses an electron is missing, and so is any charge that needs one; formation energies were 0.5 eV off for Schottky and Frenkel pairs, nearly all in halides, and a like calculation of neutral oxygen vacancies was 0.8 eV off."}, "notes": ["Charges from +3 to −1 were calculated, in a supercell of 78 atoms whose images lie 10.0 Å apart. There, at one mean-value k-point, away from Γ, VASP relaxed 15 defect structures with PBEsol, and then, with r²SCAN+rVV10, the best at each charge that the defect held. A relaxation stops, often at its first step in the second functional, once it is predicted to gain under 4 meV more in the first or 8 meV in the second, and that gain is counted. One that runs out of steps may have up to 50 meV left. The size correction (after Kumagai and Oba) uses a static permittivity of 6.4 to 10.0 by axis.", "Only the nearest neighbours are listed, so longer bonds may be left out.", "The remaining notes are on the crystal's structure and ground state.", "The gap of a halide in r²SCAN+rVV10 is typically 25 to 35% too narrow, by our tests."], "caution": "Some of these results are doubtful; see the notes after them.", "structure": {"cell": {"a": 17.112, "b": 4.816, "c": 9.992, "beta": 111.54}, "sites": [["Ba", "4e", 0, 0.04, 0.25], ["Te", "8f", 0.1606, 0.452, 0.5642], ["F", "8f", 0.061, 0.2538, 0.555], ["F", "8f", 0.0737, 0.4389, 0.8695], ["F", "8f", 0.1094, 0.2747, 0.1522], ["F", "8f", 0.1676, 0.0968, 0.4625], ["F", "8f", 0.2024, 0.2612, 0.7485]], "relaxed_in": "r²SCAN+rVV10", "starting_structure": "a calculated one from the Materials Project"}, "values": {"stable_charges": null, "transition_levels": null, "formation_energy_with_fermi_level_at_valence_band_top_eV": null, "formation_energy_with_fermi_level_in_mid_gap_eV": null}, "ground_state": {"method": "r²SCAN+rVV10", "program": "our DFT code", "energy_above_hull_meV_per_atom": 0, "magnetic_order": "none"}, "notes_on_the_results": {"notes": ["The band edges are HSE06's, by our DFT code, 6.6 eV apart. Aligned by the mean electrostatic potential, HSE06's valence-band top lies 0.64 eV below r²SCAN+rVV10's, and its conduction-band bottom 0.41 eV above r²SCAN+rVV10's, whose gap is 5.51 eV with the supercell's settings. These values leave out spin–orbit coupling, which narrows the ground state's gap by 0.10 eV. Unless it is said below, a deep level stays put while those edges move, so its depth changes by that edge's shift.", "The defect's levels aren't settled, since at a charge of +1 a run didn't finish or didn't settle, and at a charge of +3 the whole cell rearranged. Started from the same rearrangement, the perfect supercell gains nothing that matters in PBEsol, so the rearrangement is the defect's own, and reaches too far for this cell.", "The study goes on without counting those runs of the defect, so none of the numbers below is settled. As the Fermi level rises through the gap, the defect's charge goes from 0 to −1. (0/−1) lies 2.36 eV above the valence-band top and 4.20 eV below the conduction-band bottom: its hole traps itself on and around one Te (one with 6 F neighbours). That comes from the closed shell's own orbital, counted from the band edge, which avoids the self-interaction that spreads such a carrier. This level moves with that edge, so HSE06's shift is no part of its depth. In our tests a carrier that spreads this far over its neighbours came out 0.2 to 0.3 eV too deep in a cell of the usual size. A missing state could only deepen the acceptor level.", "At a charge of −1, it has 7 F at 2.18 to 2.56 Å, where Te had 5 F at 1.92 to 2.04 Å, and lies 0.3 Å off the site. At a charge of 0 the defect has the trapped hole. 34% of its orbital is on one Te, with 59% in all on five F nearby. The Te's 6 bonds to F, of 1.94 to 2.40 Å, shorten by between 0.05 and 0.30 Å.", "Formation energy, not settled: 0.86 eV with the Fermi level in mid-gap (1.78 eV at the valence-band top and −2.42 eV at the conduction-band bottom), under the conditions of growth that favour the defect most, with chemical potentials, counted from the elements at 0 K, of −12.43 eV for Sm and −4.08 eV for Te, in equilibrium with solid SmF₃ from the Materials Project, solid TeF₆ from the Materials Project and solid Ba₄Sm₃F₁₇ (structure by analogy). Where the energy is below zero, the defect would form until it had moved the Fermi level. The competing phases have Sm only as trivalent, so a real phase with another valence could raise the defect's least cost.", "At a charge of 0 the defect can capture an electron from the conduction-band bottom, which frees 4.20 eV. Its luminescence isn't settled, since its levels aren't, so these numbers are only for information. The atoms then move, by 4.0 amu^½ Å in mass-weighted distance, and give 1.78 eV to phonons, so the emission peaks at 2.42 eV. Of that relaxation, 0.42 eV is the correction for the cell's size, mostly for the ions' polarisation beyond it. The motion and its forces are only those within the cell. By the forces that set off that motion, the phonons' mean energy is 64 meV, and so the Huang–Rhys factor is 28. That makes the band 0.80 eV wide at half its height in the cold, and 0.87 eV at 300 K. The two states' parabolas cross 0.82 eV up, which is the classical barrier to capture without light. Any error in HSE06's gap passes into these energies.", "At a charge of +3 and +1 at least one starting structure didn't settle, or rearranged the whole cell, and is left out. The 4f electrons of Sm are held in the core, so any band edge, level or trapping that they would bring is left out. At a charge of +1, r²SCAN+rVV10's own state would be stable. It is left out, since this method can't put a further hole's energy on the same footing as the trapped first one's, so the defect may well turn positive.", "These further numbers aren't settled. States at a charge of +3 and +1 aren't counted, since this method can't put a further, loosely held hole on the same footing as the trapped first one. If they are counted, then by r²SCAN+rVV10's own states, at +3, +2, +1, 0 and −1, without the trapped one, (+3/+1) lies 1.10 eV above the valence-band top, and (+1/−1) lies 1.62 eV above the valence-band top."]}, "run_times": {"this_property": ["Our DFT code, r²SCAN single point (26 atoms, 30 k-points): 13 s on 4 vCPUs (AMD EPYC).", "Our DFT code, r²SCAN single point (26 atoms, 108 k-points): 18 s on 16 vCPUs (AMD EPYC).", "Our DFT code, r²SCAN single point with band energies, 3 runs (26 atoms, 30 k-points): from 12 s (bands at 33 k-points) to 14 s (bands at 67 k-points) on 16 vCPUs (AMD EPYC), summing to 39 s.", "Our DFT code, HSE06 single point with band energies (26 atoms, 16 k-points, bands at 4 k-points): 2.2 min on 16 vCPUs (AMD EPYC).", "Our DFT code, r²SCAN single point with band energies (26 atoms, 60 k-points, bands at 4 k-points): 23 s on 4 vCPUs (Intel Xeon 6975P-C).", "Our DFT code, r²SCAN DFPT Γ-point phonons, permittivity and Born charges with their ground state (26 atoms, 30 k-points, further k-points of its own for the field's response): 77 s on 16 vCPUs (AMD EPYC).", "pydefect, finite-size charge corrections, 22 runs: 2 to 4 s each on 4 vCPUs, summing to 63 s.", "Its runs, timed or not, include those on the perfect crystal, and any on an element, but not those behind its hull of competing phases."]}}